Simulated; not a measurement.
{"series": "Permittivity and gap: rutile TiO₂ with 1 Ge for Ti in 8 formula units, as a (hkl) film at 0% biaxial strain", "what_changes": "the film's plane", "about": "These values are gathered from the members' own records, and the series may have further members that aren't given here. A pair of members is compared in the methods that have both. The methods disagree on it if two put it in opposite orders, each by more than any stated margin, and it's otherwise too close to tell if one is within that margin. Signs are counted likewise. A percentage is null where the mean size is within the margin. Agreement between methods doesn't show that they're right.", "quantities": [{"quantity": "1000 over the static permittivity normal to the film", "methods_and_checks": ["DFT in VASP at 0 K, in small ordered cells, from structures that the learned potential PET-MAD proposed. Each functional has its own relaxations. A ferroelectric cell's permittivity is that of one frozen domain. So a dopant or strain that makes it more polar can lower it here, and yet raise it at room temperature, by bringing the Curie point nearer. No such permittivity has a check against measurements. Of the checks against measurements that bear on such cells, r²SCAN+rVV10 passed 1 and missed 4, as the members' records say. It missed the check of changes with doping and alloying. A doped cell is one arrangement in one shape of cell, either of which can decide the sign of a change. Undoped rutile TiO₂ is much too soft here. Its permittivity in r²SCAN+rVV10 is about 270 along a and 440 along c, against a measured 90 and 167 at room temperature, and 115 and 251 at 4 K (Samara and Peercy). So it probably turns polar too readily with strain or dopants. In PBEsol even the stress-free crystal distorts, by its vibration at (½, ½, ¼), which the real one doesn't."], "members": [{"member": "(001)", "r²SCAN+rVV10": 6.5, "PBEsol": 4.9, "LDA": 6.6}, {"member": "(110)", "note": "Its own record lists a doubt.", "r²SCAN+rVV10": 8.7, "PBEsol": 10.2, "LDA": 7.7}], "agreement": {"margin": 0.3, "all methods": {"on_each_member's_sign": {"agree": 2, "disagree": 0}, "on_each_pair's_order": {"agree": 1, "disagree": 0}}, "PBEsol against r²SCAN+rVV10": {"on_each_member's_sign": {"agree": 2, "disagree": 0}, "on_each_pair's_order": {"agree": 1, "disagree": 0}, "mean_difference": -0.05, "mean_absolute_difference_as_percent_of_the_mean_size": 20.4, "mean_absolute_difference_in_changes_between_members_as_percent_of_their_mean_size": 140.9}, "LDA against r²SCAN+rVV10": {"on_each_member's_sign": {"agree": 2, "disagree": 0}, "on_each_pair's_order": {"agree": 1, "disagree": 0}, "mean_difference": -0.45, "mean_absolute_difference_as_percent_of_the_mean_size": 7.2, "mean_absolute_difference_in_changes_between_members_as_percent_of_their_mean_size": 50.0}}}, {"quantity": "1000 over the mean static permittivity", "methods_and_checks": ["DFT in VASP at 0 K, in small ordered cells, from structures that the learned potential PET-MAD proposed. Each functional has its own relaxations. A ferroelectric cell's permittivity is that of one frozen domain. So a dopant or strain that makes it more polar can lower it here, and yet raise it at room temperature, by bringing the Curie point nearer. No such permittivity has a check against measurements. Of the checks against measurements that bear on such cells, r²SCAN+rVV10 passed 1 and missed 4, as the members' records say. It missed the check of changes with doping and alloying. A doped cell is one arrangement in one shape of cell, either of which can decide the sign of a change. Undoped rutile TiO₂ is much too soft here. Its permittivity in r²SCAN+rVV10 is about 270 along a and 440 along c, against a measured 90 and 167 at room temperature, and 115 and 251 at 4 K (Samara and Peercy). So it probably turns polar too readily with strain or dopants. In PBEsol even the stress-free crystal distorts, by its vibration at (½, ½, ¼), which the real one doesn't."], "members": [{"member": "(001)", "r²SCAN+rVV10": 7.3, "PBEsol": 6.2, "LDA": 7.4}, {"member": "(110)", "note": "Its own record lists a doubt.", "r²SCAN+rVV10": 7.4, "PBEsol": 6.2, "LDA": 7.4}], "agreement": {"margin": 0.3, "all methods": {"on_each_member's_sign": {"agree": 2, "disagree": 0}, "on_each_pair's_order": {"agree": 0, "disagree": 0, "too_close_to_tell": 1}}, "PBEsol against r²SCAN+rVV10": {"on_each_member's_sign": {"agree": 2, "disagree": 0}, "on_each_pair's_order": {"agree": 0, "disagree": 0, "too_close_to_tell": 1}, "mean_difference": -1.15, "mean_absolute_difference_as_percent_of_the_mean_size": 15.6, "mean_absolute_difference_in_changes_between_members_as_percent_of_their_mean_size": null}, "LDA against r²SCAN+rVV10": {"on_each_member's_sign": {"agree": 2, "disagree": 0}, "on_each_pair's_order": {"agree": 0, "disagree": 0, "too_close_to_tell": 1}, "mean_difference": 0.05, "mean_absolute_difference_as_percent_of_the_mean_size": 0.7, "mean_absolute_difference_in_changes_between_members_as_percent_of_their_mean_size": null}}}, {"quantity": "the permittivity between fields of ±1 MV/cm normal to the film", "methods_and_checks": ["DFT in VASP at 0 K, in small ordered cells, from structures that the learned potential PET-MAD proposed. Each functional has its own relaxations. Of the checks against measurements that bear on such cells, r²SCAN+rVV10 passed none and missed 1, as the members' records say. A doped cell is one arrangement in one shape of cell, either of which can decide the sign of a change."], "members": [{"member": "(001)", "r²SCAN+rVV10": 142.0, "PBEsol": 171.0, "LDA": 141.0}, {"member": "(110)", "note": "The field switches it in r²SCAN+rVV10 and the LDA. Its own record lists a doubt.", "r²SCAN+rVV10": 216.0, "PBEsol": 114.0, "LDA": 197.0}], "agreement": {"margin": 4.2, "all methods": {"on_each_member's_sign": {"agree": 2, "disagree": 0}, "on_each_pair's_order": {"agree": 0, "disagree": 1}}, "PBEsol against r²SCAN+rVV10": {"on_each_member's_sign": {"agree": 2, "disagree": 0}, "on_each_pair's_order": {"agree": 0, "disagree": 1}, "mean_difference": -36.5, "mean_absolute_difference_as_percent_of_the_mean_size": 36.6, "mean_absolute_difference_in_changes_between_members_as_percent_of_their_mean_size": 177.0}, "LDA against r²SCAN+rVV10": {"on_each_member's_sign": {"agree": 2, "disagree": 0}, "on_each_pair's_order": {"agree": 1, "disagree": 0}, "mean_difference": -10.0, "mean_absolute_difference_as_percent_of_the_mean_size": 5.6, "mean_absolute_difference_in_changes_between_members_as_percent_of_their_mean_size": 24.3}}}, {"quantity": "the gap, in eV", "methods_and_checks": ["DFT in VASP at 0 K, in small ordered cells, from structures that the learned potential PET-MAD proposed. Each functional has its own relaxations, but for the hybrids and any G₀W₀, which are on the r²SCAN+rVV10 structures. Of the checks against measurements that bear on such cells, HSE06 passed 1 and missed none, as the members' records say. A doped cell is one arrangement in one shape of cell, either of which can decide the sign of a change."], "members": [{"member": "(001)", "r²SCAN+rVV10": 2.23, "PBEsol": 1.87, "LDA": 1.8, "HSE06": 3.46, "dielectric-dependent hybrid": 3.13}, {"member": "(110)", "note": "Its own record lists a doubt.", "r²SCAN+rVV10": 2.23, "PBEsol": 1.87, "LDA": 1.8, "HSE06": 3.46, "dielectric-dependent hybrid": 3.13}], "agreement": {"margin": 0.02, "all methods": {"on_each_member's_sign": {"agree": 2, "disagree": 0}, "on_each_pair's_order": {"agree": 0, "disagree": 0, "too_close_to_tell": 1}}, "PBEsol against r²SCAN+rVV10": {"on_each_member's_sign": {"agree": 2, "disagree": 0}, "on_each_pair's_order": {"agree": 0, "disagree": 0, "too_close_to_tell": 1}, "mean_difference": -0.36, "mean_absolute_difference_as_percent_of_the_mean_size": 16.1, "mean_absolute_difference_in_changes_between_members_as_percent_of_their_mean_size": null}, "LDA against r²SCAN+rVV10": {"on_each_member's_sign": {"agree": 2, "disagree": 0}, "on_each_pair's_order": {"agree": 0, "disagree": 0, "too_close_to_tell": 1}, "mean_difference": -0.43, "mean_absolute_difference_as_percent_of_the_mean_size": 19.3, "mean_absolute_difference_in_changes_between_members_as_percent_of_their_mean_size": null}, "HSE06 against r²SCAN+rVV10": {"on_each_member's_sign": {"agree": 2, "disagree": 0}, "on_each_pair's_order": {"agree": 0, "disagree": 0, "too_close_to_tell": 1}, "mean_difference": 1.23, "mean_absolute_difference_as_percent_of_the_mean_size": 55.2, "mean_absolute_difference_in_changes_between_members_as_percent_of_their_mean_size": null}, "dielectric-dependent hybrid against r²SCAN+rVV10": {"on_each_member's_sign": {"agree": 2, "disagree": 0}, "on_each_pair's_order": {"agree": 0, "disagree": 0, "too_close_to_tell": 1}, "mean_difference": 0.9, "mean_absolute_difference_as_percent_of_the_mean_size": 40.4, "mean_absolute_difference_in_changes_between_members_as_percent_of_their_mean_size": null}}}]}